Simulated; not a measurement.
{"series": "Ions by the loss of X from Ga(NMe3)X3, in the gas", "what_changes": "the ligand X", "about": "These values are gathered from the members' own records, and the series may have further members that aren't given here. A pair of members is compared in the methods that have both. The methods disagree on it if two put it in opposite orders, each by more than any stated margin, and it's otherwise too close to tell if one is within that margin. Signs are counted likewise. A percentage is null where the mean size is within the margin. Agreement between methods doesn't show that they're right.", "quantities": [{"quantity": "the threshold at 0 K of dissociative attachment, with the electron on what is lost, in eV", "methods_and_checks": ["A threshold is the least energy that an electron has to bring for the parts at rest, with no barrier or resonance calculated, and a negative one means that the step gives out energy. Single points in PySCF, in a triple-zeta basis with diffuse functions (quadruple zeta for CCSD(T)), on ωB97X-D3(BJ) structures, with a shared spin–orbit shift and, unless the value is vertical, zero-point energy. A member may never have been made. Each ion has the lowest form that any start reached. Other isomers weren't searched for, and may lie lower. Thresholds of attachment aren't checked against measurements."], "members": [{"member": "e⁻ + GaH3(NMe3) → GaH2(NMe3) + H⁻ (X = H)", "ωB97M-V": 2.81, "PBE0-D3(BJ)": 2.84, "r²SCAN-D4": 2.77, "B2GP-PLYP-D3(BJ)": 3.0, "CCSD(T)": 2.87}, {"member": "e⁻ + GaMe3(NMe3) → GaMe2(NMe3) + CH3⁻ (X = Me)", "ωB97M-V": 3.33, "PBE0-D3(BJ)": 3.31, "r²SCAN-D4": 3.2, "B2GP-PLYP-D3(BJ)": 3.36}, {"member": "e⁻ + GaCl3(NMe3) → GaCl2(NMe3) + Cl⁻ (X = Cl)", "ωB97M-V": 0.98, "PBE0-D3(BJ)": 0.96, "r²SCAN-D4": 0.9, "B2GP-PLYP-D3(BJ)": 1.06}], "agreement": {"margin": 0.05, "all methods": {"on_each_member's_sign": {"agree": 3, "disagree": 0}, "on_each_pair's_order": {"agree": 3, "disagree": 0}}, "PBE0-D3(BJ) against ωB97M-V": {"on_each_member's_sign": {"agree": 3, "disagree": 0}, "on_each_pair's_order": {"agree": 3, "disagree": 0}, "mean_difference": -0.00333, "mean_absolute_difference_as_percent_of_the_mean_size": 1.0, "mean_absolute_difference_in_changes_between_members_as_percent_of_their_mean_size": 2.1}, "r²SCAN-D4 against ωB97M-V": {"on_each_member's_sign": {"agree": 3, "disagree": 0}, "on_each_pair's_order": {"agree": 3, "disagree": 0}, "mean_difference": -0.0833, "mean_absolute_difference_as_percent_of_the_mean_size": 3.5, "mean_absolute_difference_in_changes_between_members_as_percent_of_their_mean_size": 3.8}, "B2GP-PLYP-D3(BJ) against ωB97M-V": {"on_each_member's_sign": {"agree": 3, "disagree": 0}, "on_each_pair's_order": {"agree": 3, "disagree": 0}, "mean_difference": 0.1, "mean_absolute_difference_as_percent_of_the_mean_size": 4.2, "mean_absolute_difference_in_changes_between_members_as_percent_of_their_mean_size": 6.8}}}, {"quantity": "the threshold at 0 K of dissociative ionisation, in eV", "methods_and_checks": ["A threshold is the least energy that an electron has to bring for the parts at rest, with no barrier or resonance calculated, and a negative one means that the step gives out energy. Single points in PySCF, in a triple-zeta basis with diffuse functions (quadruple zeta for CCSD(T)), on ωB97X-D3(BJ) structures, with a shared spin–orbit shift and, unless the value is vertical, zero-point energy. A member may never have been made. Each ion has the lowest form that any start reached. Other isomers weren't searched for, and may lie lower. The check that follows covers only the members that are marked as within it. On 16 measured thresholds of dissociative ionisation (of halomethanes, three hydrides and three carbonyls), ωB97M-V is off by a mean of 0.25 eV (2.1%), which passes the limit of 3% that was set beforehand, as do its trends."], "members": [{"member": "e⁻ + GaH3(NMe3) → GaH2(NMe3)⁺ + H + 2 e⁻ (X = H)", "ωB97M-V": 8.85, "PBE0-D3(BJ)": 8.75, "r²SCAN-D4": 8.89, "B2GP-PLYP-D3(BJ)": 8.74, "CCSD(T)": 8.89}, {"member": "e⁻ + GaMe3(NMe3) → GaMe2(NMe3)⁺ + CH3 + 2 e⁻ (X = Me)", "ωB97M-V": 8.06, "PBE0-D3(BJ)": 7.94, "r²SCAN-D4": 7.88, "B2GP-PLYP-D3(BJ)": 7.96}, {"member": "e⁻ + GaCl3(NMe3) → GaCl2(NMe3)⁺ + Cl + 2 e⁻ (X = Cl)", "ωB97M-V": 10.87, "PBE0-D3(BJ)": 10.81, "r²SCAN-D4": 10.88, "B2GP-PLYP-D3(BJ)": 10.82}], "agreement": {"margin": 0.05, "all methods": {"on_each_member's_sign": {"agree": 3, "disagree": 0}, "on_each_pair's_order": {"agree": 3, "disagree": 0}}, "PBE0-D3(BJ) against ωB97M-V": {"on_each_member's_sign": {"agree": 3, "disagree": 0}, "on_each_pair's_order": {"agree": 3, "disagree": 0}, "mean_difference": -0.0933, "mean_absolute_difference_as_percent_of_the_mean_size": 1.0, "mean_absolute_difference_in_changes_between_members_as_percent_of_their_mean_size": 2.1}, "r²SCAN-D4 against ωB97M-V": {"on_each_member's_sign": {"agree": 3, "disagree": 0}, "on_each_pair's_order": {"agree": 3, "disagree": 0}, "mean_difference": -0.0433, "mean_absolute_difference_as_percent_of_the_mean_size": 0.8, "mean_absolute_difference_in_changes_between_members_as_percent_of_their_mean_size": 7.8}, "B2GP-PLYP-D3(BJ) against ωB97M-V": {"on_each_member's_sign": {"agree": 3, "disagree": 0}, "on_each_pair's_order": {"agree": 3, "disagree": 0}, "mean_difference": -0.0867, "mean_absolute_difference_as_percent_of_the_mean_size": 0.9, "mean_absolute_difference_in_changes_between_members_as_percent_of_their_mean_size": 2.1}}}, {"quantity": "the threshold at 0 K of dissociative attachment, with the electron on what remains, in eV", "methods_and_checks": ["A threshold is the least energy that an electron has to bring for the parts at rest, with no barrier or resonance calculated, and a negative one means that the step gives out energy. Single points in PySCF, in a triple-zeta basis with diffuse functions (quadruple zeta for CCSD(T)), on ωB97X-D3(BJ) structures, with a shared spin–orbit shift and, unless the value is vertical, zero-point energy. A member may never have been made. Each ion has the lowest form that any start reached. Other isomers weren't searched for, and may lie lower. Thresholds of attachment aren't checked against measurements."], "members": [{"member": "e⁻ + GaH3(NMe3) → GaH2(NMe3)⁻ + H (X = H)", "note": "In ωB97M-V the form found of GaH2(NMe3)⁻ lies 1.00 eV above GaH(NMe2)⁻ and CH4, which were calculated separately, so it's at best metastable, and a loose complex of those would be lower.", "ωB97M-V": 3.01, "PBE0-D3(BJ)": 2.94, "r²SCAN-D4": 3.01, "B2GP-PLYP-D3(BJ)": 3.11, "CCSD(T)": 3.11}, {"member": "e⁻ + GaMe3(NMe3) → GaMe2(NMe3)⁻ + CH3 (X = Me)", "note": "In ωB97M-V the form found of GaMe2(NMe3)⁻ lies 0.73 eV above GaMe(NMe2)⁻ and C2H6, which were calculated separately, so it's at best metastable, and a loose complex of those would be lower.", "ωB97M-V": 2.91, "PBE0-D3(BJ)": 2.85, "r²SCAN-D4": 2.71, "B2GP-PLYP-D3(BJ)": 2.93}, {"member": "e⁻ + GaCl3(NMe3) → GaCl2(NMe3)⁻ + Cl (X = Cl)", "ωB97M-V": 2.26, "PBE0-D3(BJ)": 2.32, "r²SCAN-D4": 2.37, "B2GP-PLYP-D3(BJ)": 2.4}], "agreement": {"margin": 0.05, "all methods": {"on_each_member's_sign": {"agree": 3, "disagree": 0}, "on_each_pair's_order": {"agree": 3, "disagree": 0}}, "PBE0-D3(BJ) against ωB97M-V": {"on_each_member's_sign": {"agree": 3, "disagree": 0}, "on_each_pair's_order": {"agree": 3, "disagree": 0}, "mean_difference": -0.0233, "mean_absolute_difference_as_percent_of_the_mean_size": 2.3, "mean_absolute_difference_in_changes_between_members_as_percent_of_their_mean_size": 17.3}, "r²SCAN-D4 against ωB97M-V": {"on_each_member's_sign": {"agree": 3, "disagree": 0}, "on_each_pair's_order": {"agree": 3, "disagree": 0}, "mean_difference": -0.03, "mean_absolute_difference_as_percent_of_the_mean_size": 3.8, "mean_absolute_difference_in_changes_between_members_as_percent_of_their_mean_size": 41.3}, "B2GP-PLYP-D3(BJ) against ωB97M-V": {"on_each_member's_sign": {"agree": 3, "disagree": 0}, "on_each_pair's_order": {"agree": 3, "disagree": 0}, "mean_difference": 0.0867, "mean_absolute_difference_as_percent_of_the_mean_size": 3.2, "mean_absolute_difference_in_changes_between_members_as_percent_of_their_mean_size": 16.0}}}]}